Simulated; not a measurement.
{"formula": "Sc3Mg2", "space_group": "P4/mmm", "property": "surface energy and work function", "of": {"face": "(0 0 1)", "terminations": ["Sc, with Mg at 1.84 Å, Sc at 3.67 Å, Mg at 5.51 Å and Sc at 7.35 Å beneath it as cut", "Mg, with Sc at 1.87 Å and Sc at 3.87 Å beneath it as cut"]}, "method": {"name": "r²SCAN on a slab", "program": "dft", "known_error": "In our r²SCAN tests on four faces of Fe and Ni, work functions were 0.25 to 1.0 eV too low, and Fe's mean surface energy matched measurement; other magnets' are untested."}, "notes": ["The slab was started in the crystal's magnetic order, and no other was tried at the face.", "The surface stress is rough: in our test on one face of a metal, it went from 0.8 to 1.9 N/m with the mesh and the thickness.", "The moments are sizes, for each element's outermost atoms, however deep those lie. Each is within a sphere whose radius is about 0.4 of its atom's shortest bond, so a change in that bond at the face changes the value by that alone.", "The cut breaks 31.7 Sc–Mg (3.12 Å) bonds per nm², for the two new faces together.", "The slab's two sides differ, so its energy and stress are their means, and any pair of numbers is in the order of the terminations.", "The slab is bare and stoichiometric. A learned potential (PET-OMat) chose its cut and starting positions, from which r²SCAN relaxed it, with its middle held. A reconstruction may have been missed, and no other thickness was tried.", "The remaining notes are on the crystal's structure and ground state.", "r²SCAN can give a metal moments that are too large, or that the real one lacks, and can choose the wrong order."], "caution": "The crystal's structure or ground state is in some doubt; see the notes after the results.", "values": {"mean_surface_energy_J_per_m2": 1.11, "work_function_eV": [3.13, 3.49], "mean_tensile_surface_stress_averaged_over_directions_N_per_m": 1.7, "outer_atoms_move_out_from_slab_middle_A": [{"Sc": -0.1}, {"Mg": 0.11}], "moment_within_spheres_of_topmost_atoms_μB": [{"Sc": 0.23}, {"Sc": 0.51}], "their_moment_within_spheres_in_the_crystal_μB": [{"Sc": 0.16}, {"Sc": 0.43}]}, "structure": {"cell": {"a": 3.55, "c": 18.798}, "sites": [["Sc", "1a", 0, 0, 0], ["Sc", "1d", 0.5, 0.5, 0.5], ["Sc", "2g", 0, 0, 0.1955], ["Sc", "2g", 0, 0, 0.3938], ["Mg", "2h", 0.5, 0.5, 0.0978], ["Mg", "2h", 0.5, 0.5, 0.2944]], "relaxed_in": "r²SCAN", "starting_structure": "a calculated one from the Alexandria database", "slab": {"atoms": 10, "thickness_A": 18.8, "surface_cell": {"a": 3.55, "b": 3.55, "gamma": 90.0}}}, "ground_state": {"method": "r²SCAN", "program": "dft", "energy_above_hull_meV_per_atom": 12, "magnetic_order": "antiferromagnetic"}, "notes_on_the_results": {"notes": ["Another cut of this face gives 1.02 J/m², as the mean of its two sides.", "The remaining notes are on the crystal's structure and ground state.", "Against the structure on which the magnetic orders were first compared, the lowest one's relaxation strains the crystal by up to 2.5% and shifts atoms by up to 0.07 Å."]}, "run_times": {"this_property": ["The learned potential PET-OMat, first guess at the structure, which DFT may not use (10 atoms): 15 s on 4 vCPUs (Intel Xeon).", "The learned potential PET-OMat, screening and relaxations of candidate slabs, 3 runs (at most 96 atoms): from 36 s (1 face) to 2.9 min (15 faces) on 16 vCPUs, summing to 4.4 min.", "r²SCAN relaxation in a fixed cell, 5 runs (spin-polarised, cell with vacuum): from 18 s (10 atoms, 121 k-points, 4 steps) to 18 min (40 atoms, 22 k-points, 5 steps) on 16 vCPUs, summing to 39 min.", "r²SCAN single point, 8 runs (spin-polarised): from 18 s (10 atoms, 256 k-points, cell with vacuum) to 14 min (40 atoms, 48 k-points, cell with vacuum) on 16 vCPUs, summing to 30 min.", "Together these used 19 vCPU-hours.", "These runs were for 5 cuts of its faces together."]}}